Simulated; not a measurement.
{"formula": "Na2UN3", "space_group": "C2/m", "property": "refractive index and optical absorption", "method": {"name": "r²SCAN with spin–orbit coupling, by independent particles, with the shift that would give HSE06's gap without the coupling, and without excitons, local fields or phonons", "program": "dft", "known_error": "In our tests it missed 15 measured gaps of compounds of Tl, Pb or Bi by 0.4 eV on average, mostly too low, and eight refractive indices were 4% too high."}, "notes": ["Each transition is smeared by 0.1 eV, which limits how well an onset is placed.", "The remaining notes are on the crystal's structure and ground state.", "In our tests against measurement, r²SCAN bound U₂N₃ too strongly, by 0.12 to 0.15 eV per atom, though it had UN's formation energy right.", "The ground state's two gaps alone don't show whether spin–orbit coupling has inverted the bands.", "With spin–orbit coupling a gap in r²SCAN is usually too narrow, unless the bands are inverted, so it needn't be nearer the real one than the gap without."], "caution": "Some of these results are doubtful; see the notes after them.", "structure": {"cell": {"a": 5.761, "b": 10.72, "c": 5.88, "beta": 106.41}, "sites": [["Na", "2a", 0, 0, 0], ["Na", "2d", 0, 0.5, 0.5], ["Na", "4g", 0, 0.3405, 0], ["U", "4h", 0, 0.1595, 0.5], ["N", "4i", 0.1918, 0, 0.6927], ["N", "8j", 0.2098, 0.1823, 0.2975]], "relaxed_in": "r²SCAN", "starting_structure": "a calculated one from the Alexandria database"}, "values": {"refractive_index_at_long_wavelengths": 3.09, "electronic_permittivity": 10.0, "refractive_index_at_589_nm": 2.22, "refractive_index_at_589_nm_by_polarisation": {"along b": 1.17, "at 49° from c": 2.44, "at 33° from a": 3.05}, "birefringence_at_long_wavelengths": 1.635, "birefringence_at_589_nm": 1.877, "abbe_number": null, "onset_of_direct_absorption_at_1_per_μm_eV": 0.87, "onset_above_band_gap_eV": 0.02, "onset_of_direct_absorption_at_10_per_μm_eV": 1.07, "direct_absorption_at_589_nm_per_μm": 15, "efficiency_of_an_ideal_solar_cell_0.5_μm_thick_by_direct_absorption_percent": 26.7}, "ground_state": {"method": "r²SCAN", "program": "dft", "energy_above_hull_meV_per_atom": 63, "magnetic_order": "none"}, "notes_on_the_results": {"notes": ["Every transition is moved up by 0.62 eV, which without the coupling would make the least direct gap 1.08 eV, as in HSE06. The coupling narrows r²SCAN's least direct gap by 0.21 eV, to 0.25 eV, which the shift makes 0.87 eV. It narrows r²SCAN's band gap by 0.14 eV, and the same change turns the 0.98 eV in HSE06 into 0.84 eV.", "Some polarisation reaches 1 per μm at 0.87 eV, and at 1.19 eV all of them do, a spread of 0.32 eV. The first polarisation lies along b and the last nearly perpendicular to the ab plane, 90° apart.", "Up to 8 eV, the mean ε₂, smoothed by 0.1 eV, has peaks of 8.9 at 1.4 eV, 6.0 at 3.1 eV and 4.6 at 7.9 eV.", "Light of 589 nm lies above the direct gap, so the index there is the real part of a complex one, which we haven't tested and which can change fast with the wavelength. The mean index rises by 0.1982 from 656 to 486 nm, for an Abbe number of 6.2, which doesn't count, since the crystal absorbs at or near those wavelengths.", "The mean indices, the absorption, its onsets and the efficiency are from n and k averaged over the three principal polarisations, whose permittivities are the eigenvalues of the complex tensor. The electronic permittivity is the mean of those eigenvalues in the static limit, and so needn't be the mean index squared. At 589 nm the three polarisations have indices of 1.17, 2.48 and 3.02, and coefficients 4πk/λ of 26, 13 and 6.3 per μm. The principal polarisations aren't all linear here, so their indices differ from those of linear ones, which give the birefringence. The onsets that are given for single polarisations are for linear ones, which needn't be these. Where the polarisations differ much, a real film or powder can be far from their mean, depending on its grains' size and orientation. Strong transitions at lower photon energies push at least one polarisation's ε₁ near or below zero there. Local fields and those transitions' lifetimes would move and weaken that resonance, so the values at this wavelength are only rough.", "Sunlight (AM1.5G) offers 52.4 mA/cm² above the band gap of 0.84 eV, of which a film 500 nm thick on a mirror, with no reflection at its front, absorbs 52.1. With only the radiative loss of a perfect absorber with that gap, a film's efficiency would be 26.7%. That is as uncertain as the absorption near the edge.", "Without the coupling, by the same functional and shift, absorption would reach 1 per μm at 1.08 eV, which is 0.10 eV above its band gap of 0.98 eV; the spread between polarisations would be 0.35 eV; at 589 nm the absorption would be 19 per μm and the index 2.22; a film's efficiency would be 28.1%.", "With an empty 5f shell, the real absorption can begin far under HSE06's gap. UO₃'s begins about 1 eV under it (Wei et al., Chem. Sci. 16, 6744, 2025), and uranyl salts absorb from 2.5 eV (Skrodzki et al., Sci. Rep. 8, 11629, 2018), though our HSE06 gives UO₂F₂ a gap of 5.0 eV. The shift exceeds the unshifted direct gap with the coupling, so the strength of the absorption near the edge is uncertain. r²SCAN misplaces the f levels of uranium, so the transitions from or to them are unreliable.", "The remaining notes are on the crystal's structure and ground state.", "In r²SCAN, a gap as narrow as this crystal's is often half the real one, or less."]}, "run_times": {"this_property": ["r²SCAN single point (12 atoms, 60 k-points): 10 s on 4 vCPUs (Intel Xeon).", "HSE06 single point with band energies (12 atoms, 5×5×5 k-mesh, bands at 7 k-points): 2.6 min on 16 vCPUs (Intel Xeon).", "HSE06 single point (12 atoms, 5×5×5 k-mesh): 81 s on 16 vCPUs (Intel Xeon).", "r²SCAN+SOC single point with band energies (12 atoms, 96 k-points, with a search for the band edges over many further k-points): 12 s on 16 vCPUs (Intel Xeon).", "r²SCAN+SOC ground state and band symmetries (12 atoms, 6×6×6 k-mesh): 29 s on 16 vCPUs (AMD EPYC).", "r²SCAN+SOC single point with independent-particle optics (12 atoms, 288 k-points, 2,304-point k-mesh for the optics, 124 empty bands): 22 min on 32 vCPUs (Intel Xeon).", "r²SCAN single point with independent-particle optics (12 atoms, 288 k-points, 2,304-point k-mesh for the optics, 109 bands): 29 s on 16 vCPUs (AMD EPYC).", "r²SCAN single point with independent-particle optics (12 atoms, 192 k-points, 109 bands, k·p interpolation between the k-points): 1.7 min on 4 vCPUs (Intel Xeon).", "Together these used 13 vCPU-hours."]}}